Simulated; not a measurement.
{"series": "Binding of L, with a charge of −2, to give Ce(III) with 3 × L, at a net charge of −3", "what_changes": "the ligand L", "about": "These values are gathered from the members' own records, and the series may have further members that aren't given here. A pair of members is compared in the methods that have both. The methods disagree on it if two put it in opposite orders, each by more than any stated margin, and it's otherwise too close to tell if one is within that margin. Signs are counted likewise. A percentage is null where the mean size is within the margin. Agreement between methods doesn't show that they're right.", "quantities": [{"quantity": "log₁₀ K of binding, with no outer waters", "methods_and_checks": ["Single points in def2-TZVPD and SMD water, with any CCSD(T) in a local approximation (DLPNO) and near its basis limit, on B3LYP-D4's structures and vibrations of the lowest forms that a learned potential proposed, at 25 °C. Each species' form was chosen by ωB97M-V, allowing for outer waters, and so needn't be its lowest without them, or in another method. Against 553 binding constants that were measured, or follow from measured constants, ωB97M-V's values with no outer waters were 9.3 powers of ten off on average (185% of their mean size), with a mean error of +9.3. The other methods' average misses were: PBE0-D3(BJ) 10.0, r²SCAN-D4 10.1, LC-ωPBE-D3(BJ) 10.4, CCSD(T) 9.1 (on 188). Between like-charged cases that differ only in the ion or the ligand, the 2741 changes were off by 121% of their measured mean size, and 93% of the 1754 of a power of ten or more had the right sign. Within one oxidation state, the 2708 changes were off by 120% of their measured mean size, and 93% of the 1736 of a power of ten or more had the right sign. The check of ωB97M-V, whose marks were 2 powers of ten, 50% and 85%, was missed."], "members": [{"member": "catecholate, as C₆H₄O₂²⁻", "note": "[Ce(C₆H₄O₂)₂(H₂O)₄]⁻ + C₆H₄O₂²⁻ ⇌ [Ce(C₆H₄O₂)₂(C₆H₅O₂)(OH)]³⁻ + 3 H₂O.", "ωB97M-V": 14.1, "PBE0-D3(BJ)": 12.9, "r²SCAN-D4": 12.8, "LC-ωPBE-D3(BJ)": 15.0}, {"member": "malonate, as C₃H₂O₄²⁻", "note": "[Ce(C₃H₂O₄)₂(H₂O)₄]⁻ + C₃H₂O₄²⁻ ⇌ [Ce(C₃H₂O₄)₃(H₂O)₂]³⁻ + 2 H₂O.", "ωB97M-V": 6.1, "PBE0-D3(BJ)": 6.1, "r²SCAN-D4": 6.1, "LC-ωPBE-D3(BJ)": 6.3}, {"member": "oxalate, as C₂O₄²⁻", "note": "[Ce(C₂O₄)₂(H₂O)₄]⁻ + C₂O₄²⁻ ⇌ [Ce(C₂O₄)₃(H₂O)₂]³⁻ + 2 H₂O.", "ωB97M-V": 8.3, "PBE0-D3(BJ)": 7.7, "r²SCAN-D4": 7.9, "LC-ωPBE-D3(BJ)": 8.2}], "agreement": {"margin": 0.5, "all methods": {"on_each_member's_sign": {"agree": 3, "disagree": 0}, "on_each_pair's_order": {"agree": 3, "disagree": 0}}, "PBE0-D3(BJ) against ωB97M-V": {"on_each_member's_sign": {"agree": 3, "disagree": 0}, "on_each_pair's_order": {"agree": 3, "disagree": 0}, "mean_difference": -0.6, "mean_absolute_difference_as_percent_of_the_mean_size": 6.3, "mean_absolute_difference_in_changes_between_members_as_percent_of_their_mean_size": 15.0}, "r²SCAN-D4 against ωB97M-V": {"on_each_member's_sign": {"agree": 3, "disagree": 0}, "on_each_pair's_order": {"agree": 3, "disagree": 0}, "mean_difference": -0.567, "mean_absolute_difference_as_percent_of_the_mean_size": 6.0, "mean_absolute_difference_in_changes_between_members_as_percent_of_their_mean_size": 16.2}, "LC-ωPBE-D3(BJ) against ωB97M-V": {"on_each_member's_sign": {"agree": 3, "disagree": 0}, "on_each_pair's_order": {"agree": 3, "disagree": 0}, "mean_difference": 0.333, "mean_absolute_difference_as_percent_of_the_mean_size": 4.2, "mean_absolute_difference_in_changes_between_members_as_percent_of_their_mean_size": 12.5}}}, {"quantity": "the product's shortest bond from the centre to that ligand, in Å", "methods_and_checks": ["B3LYP-D4 in C-PCM water, with no outer waters. Each species' form was chosen by ωB97M-V, allowing for outer waters, and so needn't be its lowest without them, or in another method."], "members": [{"member": "catecholate, as C₆H₄O₂²⁻", "note": "In [Ce(C₆H₄O₂)₂(C₆H₅O₂)(OH)]³⁻.", "B3LYP-D4": 2.407}, {"member": "malonate, as C₃H₂O₄²⁻", "note": "In [Ce(C₃H₂O₄)₃(H₂O)₂]³⁻.", "B3LYP-D4": 2.44}, {"member": "oxalate, as C₂O₄²⁻", "note": "In [Ce(C₂O₄)₃(H₂O)₂]³⁻.", "B3LYP-D4": 2.475}]}, {"quantity": "log₁₀ K of binding, with 12 outer waters", "methods_and_checks": ["Single points in def2-TZVPD and SMD water, with any CCSD(T) in a local approximation (DLPNO) and near its basis limit, on B3LYP-D4's structures and vibrations of the lowest forms that a learned potential proposed, at 25 °C. Any CCSD(T) has ωB97M-V's outer waters. All methods share their arrangements, which scatter by about 6 kJ/mol a solute, so small differences between members may be chance. Against 553 binding constants that were measured, or follow from measured constants, ωB97M-V's values with 12 outer waters were 2.5 powers of ten off on average (50% of their mean size), with a mean error of +1.8. The other methods' average misses were: PBE0-D3(BJ) 3.3, r²SCAN-D4 2.9, CCSD(T) 2.5 (on 131). Between like-charged cases that differ only in the ion or the ligand, the 2741 changes were off by 67% of their measured mean size, and 92% of the 1754 of a power of ten or more had the right sign. Within one oxidation state, the 2708 changes were off by 67% of their measured mean size, and 92% of the 1736 of a power of ten or more had the right sign. The check of ωB97M-V, whose marks were 2 powers of ten, 50% and 85%, was missed."], "members": [{"member": "malonate, as C₃H₂O₄²⁻", "note": "[Ce(C₃H₂O₄)₂(H₂O)₄]⁻ + C₃H₂O₄²⁻ ⇌ [Ce(C₃H₂O₄)₃(H₂O)₂]³⁻ + 2 H₂O.", "ωB97M-V": -1.7, "PBE0-D3(BJ)": -0.8, "r²SCAN-D4": -1.3}, {"member": "oxalate, as C₂O₄²⁻", "note": "[Ce(C₂O₄)₂(H₂O)₄]⁻ + C₂O₄²⁻ ⇌ [Ce(C₂O₄)₃(H₂O)₂]³⁻ + 2 H₂O.", "ωB97M-V": 4.0, "PBE0-D3(BJ)": 4.8, "r²SCAN-D4": 4.2}], "agreement": {"margin": 0.5, "all methods": {"on_each_member's_sign": {"agree": 2, "disagree": 0}, "on_each_pair's_order": {"agree": 1, "disagree": 0}}, "PBE0-D3(BJ) against ωB97M-V": {"on_each_member's_sign": {"agree": 2, "disagree": 0}, "on_each_pair's_order": {"agree": 1, "disagree": 0}, "mean_difference": 0.85, "mean_absolute_difference_as_percent_of_the_mean_size": 29.8, "mean_absolute_difference_in_changes_between_members_as_percent_of_their_mean_size": 1.8}, "r²SCAN-D4 against ωB97M-V": {"on_each_member's_sign": {"agree": 2, "disagree": 0}, "on_each_pair's_order": {"agree": 1, "disagree": 0}, "mean_difference": 0.3, "mean_absolute_difference_as_percent_of_the_mean_size": 10.5, "mean_absolute_difference_in_changes_between_members_as_percent_of_their_mean_size": 3.5}}}]}